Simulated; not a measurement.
{"formula": "LaY2Ni", "space_group": "Cmcm", "property": "magnetic ground state among collinear orders", "method": {"name": "r²SCAN", "program": "dft", "known_error": "On metals with no moment on V to Ni or in an f shell in our tests, it told rightly whether a magnet has a net moment or is an antiferromagnet in 4 of 7, gave moments to 7 of 18 that have no magnetic order, and made weak magnets' moments several times too large. Its competing phases and elements may have used any of our builds. Put on one zero, their energies agreed within 0.13 meV per atom in nine of ten, but about one magnetic run in fifty ended in another state."}, "notes": ["The moments are spins alone, and a site's is that within a sphere whose radius is about 0.4 of its atom's shortest bond.", "The polarisation is averaged over about 0.1 eV."], "caution": "Some of these results are doubtful; see the notes after them.", "structure": {"cell": {"a": 3.682, "b": 12.539, "c": 9.82}, "sites": [["La", "4c", 0, 0.0857, 0.25], ["Y", "8f", 0, 0.3571, 0.0729], ["Ni", "4c", 0, 0.7599, 0.25]], "relaxed_in": "r²SCAN", "starting_structure": "a calculated one from the Alexandria database"}, "values": {"magnetic_order": "ferromagnetic", "kind_of_order_is_decided_in_this_method": false, "net_moment_μB_per_formula_unit": 0.98, "magnetisation_T": 0.1, "site_moments_μB": {"La": 0.09, "Y": 0.11, "Ni": 0.04}, "spin_polarisation_at_fermi_level_percent": 28, "list_of_orders": [{"order": "parallel spins", "energy_meV_per_magnetic_atom": 0}, {"order": "no moments", "energy_meV_per_magnetic_atom": 21}]}, "ground_state": {"method": "r²SCAN", "program": "dft", "energy_above_hull_meV_per_atom": 38}, "notes_on_the_results": {"notes": ["A rougher run with slight opposed spins ended close enough in energy to parallel spins that those may not be the lowest, so the kind of order isn't decided.", "By their coarse meshes of k-points, the list's energies can be several meV off.", "Another structure of this formula, one from Alexandria in space group Pnma, lies 31 meV per atom below the crystal.", "DFT often gives a metal weak moments that the real one lacks, so this one's may not be real.", "This is the lowest state found from nine collinear starts. The list's distances and energies, per La or Y atom, are from rougher runs with fewer k-points, on the structure relaxed from parallel spins. With the two compared states relaxed and with the full k-points, the best other state lies 17.5 meV per La or Y atom higher. One rougher run, whose opposed spins are slight within the atomic spheres, ended 5.6 meV per La or Y atom above parallel spins, and isn't counted among the other states. So parallel spins may lead by less or not at all."]}}